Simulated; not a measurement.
{"formula": "Ti2AlGe3", "space_group": "Amm2", "property": "plasma frequency and Fermi velocity", "method": {"name": "r²SCAN", "program": "The DFT code and BoltzTraP2 26.3.1", "known_error": "In our tests on 28 metals, its plasma frequencies missed the measured ones by 13% in the median and were mostly too high, most of all in the magnets Fe and FeSn, at 1.7 and 2.6 times the measured."}, "notes": ["BoltzTraP2 interpolated the bands from 369 irreducible k-points. The sums over the Fermi surface are at 300 K, without spin–orbit coupling. The plasma frequency is Drude's, unscreened. All electrons are taken to have one mean free path λ, which isn't calculated. Correlations that make electrons heavier are left out."], "values": {"plasma_frequency_eV": 3.08, "rms_fermi_velocity_1e5_m_per_s": 4.4, "resistivity_times_mean_free_path_1e-16_ohm_m2": 24.8, "lowest_plasma_frequency_eV": 2.41, "highest_plasma_frequency_eV": 4.02, "resistivity_times_mean_free_path_along_best_axis_1e-16_ohm_m2": 16.3, "resistivity_times_mean_free_path_along_worst_axis_1e-16_ohm_m2": 35.4}, "structure": {"cell": {"a": 3.672, "b": 3.675, "c": 14.073}, "sites": [["Ti", "2a", 0, 0, 0], ["Ti", "2b", 0.5, 0, 0.1983], ["Al", "2a", 0, 0, 0.3483], ["Ge", "2a", 0, 0, 0.6657], ["Ge", "2b", 0.5, 0, 0.5331], ["Ge", "2b", 0.5, 0, 0.8505]], "relaxed_in": "r²SCAN", "starting_structure": "a calculated one from the Materials Project"}, "ground_state": {"method": "r²SCAN", "program": "dft", "energy_above_hull_meV_per_atom": 0, "magnetic_order": "none"}, "notes_on_the_results": {"notes": ["The plasma frequency is 4.02 eV along b, 2.56 along a and 2.41 along c, with a root mean square of 3.08. On their own k-mesh, these sums have 0.30 states per eV and atom at the Fermi level.", "The resistivity times λ is 16.3 × 10⁻¹⁶ Ω m² along b, 31.8 along a and 35.4 along c, with a harmonic mean of 24.8."]}, "run_times": {"this_property": ["r²SCAN single point with band energies, 3 runs (6 atoms, 448 k-points): from 14 s (bands at 152 k-points) to 28 s (bands at 369 k-points) on 4 vCPUs, summing to 69 s.", "BoltzTraP2, band interpolation and Boltzmann transport, 2 runs (6 atoms, 4 bands): 3 s (152 irreducible k-points) and 3 s (369 irreducible k-points) on 4 vCPUs (AMD EPYC).", "Together these used 5.0 vCPU-minutes."]}}